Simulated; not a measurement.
{"material": "A free film of monoclinic (P2₁/c) ZrO2 with (111) faces, 6 layers of cations thick, at its crystal's own lattice, bare, doped with 1 × (2 La for Zr and 1 O vacancy) in the cell", "series": ["A free film of ZrO2, 6 layers of cations thick, with 4 in each, at its crystal's own lattice, doped with 1 × (2 La for Zr and 1 O vacancy) in the cell. What changes is the phase and its face.", "A free film of a compound in the phase monoclinic (P2₁/c) with (111) faces, 6 layers of cations thick, at its crystal's own lattice, bare, doped with 1 × (2 La for the host's cation and 1 O vacancy) in the cell. What changes is the compound.", "A free film of monoclinic (P2₁/c) ZrO2 with (111) faces, 6 layers of cations thick, at its crystal's own lattice, bare, doped with 1 × (a dopant's neutral group) in the cell. What changes is the dopant."], "method": "Plane-wave PAW DFT in VASP 6.6.1, with static nuclei and a 600 eV cutoff, on a neutral periodic film of Zr22La2O47 with 14 Å of vacuum and a dipole correction. It was cut from the crystal's r²SCAN+rVV10 structure (indexed on a cell of 5.130, 5.234 and 5.291 Å at 90.0°, 99.1° and 90.0°), with a face of 7.328 × 7.442 Å at 115.0°. Energies are on a 1×2 k-mesh that is shifted off Γ. Levels are on a 2×2 one with Γ, which can miss a band's edge, and so are HSE06's energies, as differences from r²SCAN+rVV10's. One-shot HSE06 is HSE06's energy and levels on r²SCAN+rVV10's orbitals, without self-consistency. There is no vibrational energy, substrate or electrode. The cell has 24 cation sites, 4 in each layer, so the dopants aren't dilute. At each depth the learned potential PET-MAD, with an electrostatic term of ours, searched their sites and surroundings, from the undoped film's r²SCAN+rVV10 structure. The dopants stay in the named layers of cations, or for an anion beside them, and anything that only balances their charge may lie about a layer further. The middle is only 2 layers under a face's, so it isn't the bulk. It is both central layers, which dopants may share, so the sign of the vacuum's step there can depend on which the search took. r²SCAN+rVV10 relaxed the lowest few, with every atom free and steps from PET-MAD, and the other functionals' values are single points on the lowest that keeps the phase, or failing that the lowest. For the solution energy the undoped film takes up 2 cations of hexagonal La2O3 and gives off 2 cations of monoclinic ZrO2. By our own mark, a doped film keeps its phase if the bonds of the half of its cations that lie furthest from the dopants are, as vectors, within 0.16 Å of the undoped film's on average.", "known_errors": ["r²SCAN+rVV10's segregation energies, against 4 estimated from annealed surfaces (Y in ZrO2 and Al2O3, Ca in MgO and Mg in Al2O3): 143% off on average (our mark is 50%), and 3 are too large in size; 4 of 4 have the right sign. This missed our marks. Their trends across dopants, and the solution energies, are unchecked.", "The crystals' ionisation energies in HSE06, one-shot or self-consistent, against 9 from photoemission on oxides and GaN: 7% off on average (our mark is 10%), and 3 are too large in size; the changes between them are 71% off (mark 50%), and 24 of 27 go the right way. This missed our marks.", "A search with twice the effort, from another seed, found a lower form, by over 0.05 eV a cell, in 3 of 35 of the dopants' depths that keep their phase. The largest gain was 1.05 eV a cell, or 70% of their mean solution energy.", "In PBEsol, Quantum ESPRESSO's energies for each area differ from VASP's by 1.1% on average, in 82 of our bare films.", "On average over the 319 of our bare ZrO2 films that had both, one-shot HSE06 differs from self-consistent HSE06 by 0.2% in the energy for each area, +0.05 eV (+0.6%) in the ionisation energy and +0.12 eV (+2.4%) in the gap.", "A dopant's own empty level may be further off. One-shot gaps are wider than self-consistent ones by 10% in TiO2, 32% in CeO2, and within 5% of them in our other compounds that had both.", "A doped film often has several nearly tied forms, and which is lowest can change the vacuum's step by 1 eV, or as much as its whole size."], "thickness_at_the_crystal's_density_nm": 1.7, "segregation_energy_eV_per_La": {"about": "The film's energy with the dopants there, over that with them in its middle.", "in the top layer": {"r²SCAN+rVV10": -1.478, "r²SCAN": -1.462, "PBEsol": -1.427, "LDA": -1.517, "one-shot HSE06": -1.534, "methods_agree_on_the_sign": "yes"}, "in the second layer": {"r²SCAN+rVV10": -0.649, "r²SCAN": -0.646, "PBEsol": -0.662, "LDA": -0.698, "one-shot HSE06": -0.706, "methods_agree_on_the_sign": "yes"}}, "about_the_edges": "Against the vacuum beside each face. The film's own edges are its last filled and first empty levels, wherever in the film they lie.", "the_undoped_film's_own_edges_eV": {"r²SCAN+rVV10": {"top": {"ionisation_energy": 7.12, "electron_affinity": 2.96}, "bottom": {"ionisation_energy": 7.12, "electron_affinity": 2.96}, "gap": 4.16}, "one-shot HSE06": {"top": {"ionisation_energy": 7.86, "electron_affinity": 2.52}, "bottom": {"ionisation_energy": 7.87, "electron_affinity": 2.52}, "gap": 5.35}}, "about_the_sites": "Coordinations are Hoppe's effective ones, with their weighted bond lengths, and charges are Bader's. A vacancy's place is the undoped film's O site that is left over when the others are paired with the doped film's anions. Those often move so that two or more sites share the vacancy, and another of them, a few Å away, could then as well have been given.", "with_the_dopants": {"in the top layer": {"search": "PET-MAD relaxed 798 starts, of which 0 left the phase, and r²SCAN+rVV10 relaxed 2. Of PET-MAD's starts, 2 came from the forms that like dopants or hosts take. The others ended +0.11 eV from this one.", "r²SCAN+rVV10_change_in_the_bonds_far_from_them_A": 0.01, "that_change_in_each_layer_from_the_top_A": [0.53, 0.24, 0.06, 0.02, 0.01, 0.0], "solution_energy_eV_per_La": {"r²SCAN+rVV10": -0.714, "r²SCAN": -0.723, "PBEsol": -0.692, "LDA": -0.73, "one-shot HSE06": -0.789, "methods_agree_on_the_sign": "yes"}, "change_from_the_undoped_film_in_the_top's_vacuum_over_the_bottom's_eV": {"r²SCAN+rVV10": -0.53, "r²SCAN": -0.53, "PBEsol": -0.52, "LDA": -0.53}, "the_film's_own_edges_eV": {"r²SCAN+rVV10": {"top": {"ionisation_energy": 6.41, "electron_affinity": 2.34}, "bottom": {"ionisation_energy": 6.94, "electron_affinity": 2.87}, "gap": 4.07}, "one-shot HSE06": {"top": {"ionisation_energy": 7.16, "electron_affinity": 1.9}, "bottom": {"ionisation_energy": 7.69, "electron_affinity": 2.43}, "gap": 5.26}}, "r²SCAN+rVV10_sites": [{"what": "La", "depth_under_the_top_layer_A": -0.13, "coordination": 5.9, "bond_A": 2.423, "bader_charge_e": 2.17}, {"what": "La", "depth_under_the_top_layer_A": -0.16, "distances_to_those_before_A": [3.9], "coordination": 5.9, "bond_A": 2.44, "bader_charge_e": 2.17}, {"what": "O vacancy", "depth_under_the_top_layer_A": 0.72, "distances_to_those_before_A": [2.07, 3.63]}]}, "in the second layer": {"search": "PET-MAD relaxed 939 starts, of which 8 left the phase, and r²SCAN+rVV10 relaxed 3. Of PET-MAD's starts, 3 came from the forms that like dopants or hosts take. The others ended +0.03 and +0.07 eV from this one.", "r²SCAN+rVV10_change_in_the_bonds_far_from_them_A": 0.07, "that_change_in_each_layer_from_the_top_A": [0.59, 0.5, 0.24, 0.12, 0.06, 0.03], "solution_energy_eV_per_La": {"r²SCAN+rVV10": 0.115, "r²SCAN": 0.093, "PBEsol": 0.073, "LDA": 0.089, "one-shot HSE06": 0.039, "methods_agree_on_the_sign": "yes"}, "change_from_the_undoped_film_in_the_top's_vacuum_over_the_bottom's_eV": {"r²SCAN+rVV10": -0.65, "r²SCAN": -0.65, "PBEsol": -0.58, "LDA": -0.59}, "the_film's_own_edges_eV": {"r²SCAN+rVV10": {"top": {"ionisation_energy": 6.46, "electron_affinity": 2.45}, "bottom": {"ionisation_energy": 7.11, "electron_affinity": 3.1}, "gap": 4.01}, "one-shot HSE06": {"top": {"ionisation_energy": 7.21, "electron_affinity": 2.0}, "bottom": {"ionisation_energy": 7.86, "electron_affinity": 2.65}, "gap": 5.21}}, "r²SCAN+rVV10_sites": [{"what": "La", "depth_under_the_top_layer_A": 2.91, "coordination": 6.8, "bond_A": 2.43, "bader_charge_e": 2.15}, {"what": "La", "depth_under_the_top_layer_A": 2.81, "distances_to_those_before_A": [3.65], "coordination": 7.5, "bond_A": 2.469, "bader_charge_e": 2.16}, {"what": "O vacancy", "depth_under_the_top_layer_A": 1.42, "distances_to_those_before_A": [3.67, 3.51]}]}, "in the middle": {"search": "PET-MAD relaxed 853 starts, of which 82 left the phase, and r²SCAN+rVV10 relaxed 3. Of PET-MAD's starts, 5 came from the forms that like dopants or hosts take. The others ended +0.06 and +0.08 eV from this one.", "r²SCAN+rVV10_change_in_the_bonds_far_from_them_A": 0.12, "that_change_in_each_layer_from_the_top_A": [0.08, 0.16, 0.4, 0.5, 0.23, 0.11], "solution_energy_eV_per_La": {"r²SCAN+rVV10": 0.764, "r²SCAN": 0.74, "PBEsol": 0.735, "LDA": 0.787, "one-shot HSE06": 0.745, "methods_agree_on_the_sign": "yes"}, "change_from_the_undoped_film_in_the_top's_vacuum_over_the_bottom's_eV": {"r²SCAN+rVV10": -0.46, "r²SCAN": -0.46, "PBEsol": -0.41, "LDA": -0.42}, "the_film's_own_edges_eV": {"r²SCAN+rVV10": {"top": {"ionisation_energy": 6.63, "electron_affinity": 2.9}, "bottom": {"ionisation_energy": 7.09, "electron_affinity": 3.35}, "gap": 3.74}, "one-shot HSE06": {"top": {"ionisation_energy": 7.38, "electron_affinity": 2.43}, "bottom": {"ionisation_energy": 7.84, "electron_affinity": 2.89}, "gap": 4.95}}, "r²SCAN+rVV10_sites": [{"what": "La", "depth_under_the_top_layer_A": 8.64, "coordination": 6.5, "bond_A": 2.42, "bader_charge_e": 2.14}, {"what": "La", "depth_under_the_top_layer_A": 8.57, "distances_to_those_before_A": [3.66], "coordination": 7.6, "bond_A": 2.474, "bader_charge_e": 2.16}, {"what": "O vacancy", "depth_under_the_top_layer_A": 7.96, "distances_to_those_before_A": [2.06, 1.83]}]}}, "r²SCAN+rVV10_structure_with_the_dopants_in_the_top_layer": {"cell_A": [[7.328, 0.0, 0.0], [-3.15, 6.743, 0.0], [0.0, 0.0, 30.5]], "fractional_positions": {"O": "0.2178 0.2861 0.7711; 0.6464 0.6731 0.7646; 0.6136 0.2173 0.7604; 0.1220 0.7461 0.7508; 0.8301 0.0228 0.7144; 0.3547 0.5665 0.7009; 0.7651 0.5166 0.6984; 0.3373 0.2196 0.6804; 0.9837 0.3428 0.6646; 0.5184 0.9654 0.6633; 0.9650 0.8484 0.6572; 0.1789 0.6727 0.6210; 0.5790 0.5309 0.6176; 0.1348 0.1714 0.6072; 0.7472 0.2558 0.6016; 0.7100 0.9078 0.5835; 0.3496 0.0049 0.5735; 0.8972 0.6452 0.5676; 0.3045 0.5032 0.5611; 0.5370 0.3319 0.5275; 0.9419 0.1872 0.5221; 0.4902 0.8282 0.5142; 0.1346 0.9279 0.5059; 0.0611 0.5642 0.4895; 0.7125 0.6669 0.4823; 0.2610 0.3153 0.4737; 0.6648 0.1622 0.4683; 0.9003 0.9930 0.4344; 0.3031 0.8409 0.4292; 0.8502 0.4856 0.4196; 0.5013 0.5898 0.4122; 0.4268 0.2290 0.3965; 0.0771 0.3284 0.3881; 0.6231 0.9706 0.3815; 0.0276 0.8213 0.3754; 0.2588 0.6550 0.3406; 0.6657 0.5105 0.3345; 0.2146 0.1462 0.3272; 0.8531 0.2423 0.3206; 0.8082 0.8885 0.3030; 0.4431 0.9885 0.2985; 0.9798 0.6106 0.2830; 0.3814 0.4815 0.2817; 0.6061 0.3077 0.2458; 0.0334 0.1844 0.2399; 0.5860 0.8061 0.2375; 0.2289 0.9065 0.2289", "La": "0.9768 0.3633 0.7425; 0.4777 0.8797 0.7416", "Zr": "0.4690 0.3823 0.7387; 0.8947 0.7872 0.7267; 0.8129 0.0538 0.6430; 0.2921 0.4559 0.6398; 0.2703 0.9894 0.6381; 0.8548 0.5256 0.6329; 0.6222 0.6460 0.5507; 0.1838 0.7109 0.5464; 0.6554 0.1178 0.5419; 0.2157 0.1914 0.5392; 0.9848 0.3057 0.4556; 0.5486 0.3774 0.4540; 0.0148 0.7773 0.4486; 0.5786 0.8473 0.4465; 0.3494 0.9680 0.3646; 0.9087 0.0334 0.3607; 0.3740 0.4387 0.3551; 0.9412 0.5083 0.3513; 0.6984 0.6126 0.2704; 0.2907 0.7230 0.2681; 0.7572 0.1001 0.2617; 0.2925 0.1592 0.2599"}}, "run_times": ["a crystal's r²SCAN+rVV10 relaxation in VASP, with steps from PET-MAD (12 atoms): 274 s on 16 vCPUs (AMD EPYC).", "a search of the faces with the learned potential PET-MAD, 2 runs (72 atoms): 223 to 258 s each on 16 vCPUs (AMD EPYC, Intel Xeon).", "a film's r²SCAN+rVV10 relaxation in VASP, with steps from PET-MAD, 9 runs (71 to 72 atoms): 1,056 to 2,897 s each on 16 vCPUs (AMD EPYC, Intel Xeon).", "a search of the dopants' sites with the learned potential PET-MAD, 12 runs (71 atoms): 310 to 593 s each on 32 vCPUs (AMD EPYC, Intel Xeon).", "a search of the dopants' sites with the learned potential PET-MAD, 3 runs (71 atoms): 109 to 133 s each on 8 vCPUs (AMD EPYC).", "a film's single points in VASP, in r²SCAN+rVV10, r²SCAN, PBEsol and the LDA, with Bader's charges by critic2, 4 runs (71 to 72 atoms): 1,786 to 3,566 s each on 16 vCPUs (AMD EPYC, Intel Xeon).", "a film's one-shot HSE06 single point in VASP, after one in r²SCAN+rVV10, 4 runs (71 to 72 atoms): 1,769 to 2,743 s each on 32 vCPUs (AMD EPYC, Intel Xeon).", "a crystal's single points in VASP, in r²SCAN+rVV10, r²SCAN, PBEsol and the LDA, with Bader's charges by critic2, 2 runs (5 to 12 atoms): 186 to 274 s each on 8 vCPUs (AMD EPYC).", "a crystal's one-shot HSE06 single point in VASP, after one in r²SCAN+rVV10, 3 runs (5 to 12 atoms): 155 to 197 s each on 8 vCPUs (AMD EPYC, Intel Xeon).", "a crystal's r²SCAN+rVV10 relaxation in VASP, with steps from PET-MAD (5 atoms): 461 s on 8 vCPUs (AMD EPYC).", "a crystal's single points in VASP, in r²SCAN+rVV10, r²SCAN, PBEsol and the LDA, with Bader's charges by critic2 (12 atoms): 179 s on 16 vCPUs (AMD EPYC)."]}